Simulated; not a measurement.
{"formula": "La4AgC", "space_group": "C2/c", "property": "electric field gradients and quadrupole couplings", "method": {"name": "r²SCAN", "program": "dft", "known_error": "In our tests on 74 crystals, none a known magnet or with a U, 83 quadrupole couplings lay typically 10% from the measured ones, but small ones can be far off, and in four salts with nearly degenerate d orbitals Fe's Mössbauer splittings were mostly 1.6 to 3 times too large."}, "notes": ["The gradients are for atoms at rest. Vzz is the tensor's principal value of largest size. A coupling is the size of eQVzz/h, for the isotope's tabulated quadrupole moment Q (Stone, IAEA, INDC(NDS)-0833, 2021). A site's number counts its element's sites in the structure's order.", "The gradients are those of the magnetic state, whose order, uneven filling of the orbitals or slight distortion can give a site a gradient or an asymmetry that the structure's symmetry forbids. Where it makes a site's atoms differ, the largest is given. An NQR line leaves out the hyperfine field of that order, which would split it.", "The remaining notes are on the crystal's structure and ground state.", "r²SCAN can give a metal moments that are too large, or that the real one lacks, and can choose the wrong order."], "caution": "Some of these results are doubtful; see the notes after them.", "values": {"sites": {"La1": {"Vzz_1e21_V_per_m2": 9.95, "asymmetry": 0.22, "Vzz_axis": "at 89° to its shortest bond (to C)", "isotope": "139La", "quadrupole_coupling_size_MHz": 49.6, "highest_NQR_line_MHz": 10.6}, "La2": {"Vzz_1e21_V_per_m2": -15.4, "asymmetry": 0.6, "Vzz_axis": "at 22° to its shortest bond (to C)", "isotope": "139La", "quadrupole_coupling_size_MHz": 76.6, "highest_NQR_line_MHz": 15.8}, "Ag": {"Vzz_1e21_V_per_m2": 3.98, "asymmetry": 0.76}, "C": {"Vzz_1e21_V_per_m2": -1.2, "asymmetry": 0.32}}}, "structure": {"cell": {"a": 14.721, "b": 6.536, "c": 7.506, "beta": 106.97}, "sites": [["La", "8f", 0.0939, 0.0946, 0.947], ["La", "8f", 0.1843, 0.4341, 0.6577], ["Ag", "4e", 0, 0.3655, 0.25], ["C", "4c", 0.25, 0.25, 0]], "relaxed_in": "r²SCAN", "starting_structure": "a calculated one from the Alexandria database"}, "ground_state": {"method": "r²SCAN", "program": "dft", "energy_above_hull_meV_per_atom": 71, "magnetic_order": "ferromagnetic", "kind_of_order_is_decided_in_this_method": false}, "notes_on_the_results": {"notes": ["At Ag and C, a coarser mesh of k-points may change the gradient by up to a quarter, or by 0.04 × 10²¹ V/m² where it is small."]}, "run_times": {"this_property": ["r²SCAN single point with electric field gradients, 2 runs (12 atoms, spin-polarised): 48 s (280 k-points) and 81 s (540 k-points) on 16 vCPUs (AMD EPYC)."]}}